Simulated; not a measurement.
{"formula": "RbK2SbF6", "space_group": "R3", "property": "refractive index and optical absorption", "method": {"name": "r²SCAN by independent particles, moved to HSE06's gap, without excitons, local fields, phonons or spin–orbit coupling", "program": "dft", "known_error": "In our tests on 54 crystals with direct gaps over 1.2 eV, it missed the refractive index measured below the gap by 3% on average, while Abbe numbers were about a quarter too high, and absorption near the edge was often only half the measured."}, "notes": ["If p, d or f levels of Sb form a band edge, spin–orbit coupling mixes them, which can shrink the spread between polarisations.", "The onsets rest on HSE06's gap, which is too narrow in such halides, and leave out excitons, which lower a real edge and so take back part of that error. In our tests on five, that gap lay from 1.5 eV under the measured edge of absorption to 0.3 above it.", "Coordinates of k are in the reciprocal axes of the conventional cell.", "The remaining notes are on the crystal's structure and ground state.", "The gap of a halide in r²SCAN is typically 25 to 35% too narrow, by our tests."], "structure": {"cell": {"a": 6.681, "c": 14.965}, "sites": [["Rb", "3a", 0, 0, 0], ["K", "3a", 0, 0, 0.2398], ["K", "3a", 0, 0, 0.7445], ["Sb", "3a", 0, 0, 0.5027], ["F", "9b", 0.0211, 0.3739, 0.797], ["F", "9b", 0.0174, 0.7807, 0.5935]], "relaxed_in": "r²SCAN", "starting_structure": "a calculated one from the Alexandria database"}, "values": {"refractive_index_at_long_wavelengths": 1.51, "electronic_permittivity": 2.28, "refractive_index_at_589_nm": 1.53, "refractive_index_at_589_nm_by_polarisation": {"across c": 1.54, "along c": 1.5}, "birefringence_at_long_wavelengths": 0.029, "birefringence_at_589_nm": 0.032, "abbe_number": 42, "onset_of_direct_absorption_at_1_per_μm_eV": 5.9, "onset_above_band_gap_eV": 0.01, "onset_of_direct_absorption_at_10_per_μm_eV": 6.02, "direct_absorption_at_589_nm_per_μm": 0, "efficiency_of_an_ideal_solar_cell_0.5_μm_thick_by_direct_absorption_percent": 0.0}, "ground_state": {"method": "r²SCAN", "program": "dft", "energy_above_hull_meV_per_atom": 48, "magnetic_order": "none"}, "notes_on_the_results": {"notes": ["Every transition is moved up by 0.86 eV, which makes the least direct gap 5.90 eV, as in HSE06. That is also its band gap.", "The transition across r²SCAN's least direct gap, at the zone-boundary point k = (0, 0, 1.5), is allowed: its Kane energy 2|p|²/m is 1.40 eV, as a mean over polarisations (0.00 across c and 4.2 along c).", "Some polarisation reaches 1 per μm at 5.90 eV, and at 5.99 eV all of them do, a spread of 0.09 eV. By axis, it is first reached at 5.99 eV across c and 5.90 eV along c.", "Up to 13 eV, the mean ε₂, smoothed by 0.1 eV, has 5 peaks, of which the lowest in energy and the most prominent are 2.8 at 6.2 eV, 2.7 at 6.9 eV, 1.9 at 9.7 eV and 1.5 at 11.8 eV."]}, "run_times": {"this_property": ["HSE06 single point with band energies (10 atoms, 3×3×3 k-mesh, bands at 4 k-points): 31 s on 16 vCPUs (Intel Xeon).", "r²SCAN single point with independent-particle optics (10 atoms, 98 k-points, 80 bands, k·p interpolation between the k-points): 40 s on 4 vCPUs (Intel Xeon).", "r²SCAN single point with independent-particle optics (10 atoms, 98 k-points, 1 k-point for the optics, 23 empty bands): 18 s on 4 vCPUs (Intel Xeon).", "Together these used 12 vCPU-minutes."]}}